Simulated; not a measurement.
{"formula": "Pm2O3", "space_group": "C2/m", "property": "orbital make-up of the electronic states", "method": {"name": "r²SCAN, with Löwdin's projections of the states", "program": "our DFT code", "known_error": "In our tests on 61 crystals, our DFT code and VASP agreed within 0.05 eV on a centre and 1 point on a share nine times in ten, but another choice of orbitals often changes a share by 10 to 60% of itself, and typically moves a centre by 0.1 eV, or by 0.3 for an early metal's d and 0.7 for a metal's p."}, "notes": ["Our DFT code projects the states on free atoms' orbitals, made orthogonal by Löwdin's method, and our own script averages over energy, so counts and shares are approximate.", "A shell's centre is the mean energy of the middle 80% of its filled states, over all its element's atoms, and its marks are the means around their 10% and 90% points. Its count includes its share of the bonds, so a formally empty shell has one too.", "What a shell has below the lowest energy that is counted, as in the 2s bands of N, O and F, is left out, so its count can be short.", "Energies are from the valence-band top, and states are counted down to −12 eV. A shell may have gaps between its marks, so its centre is a mean and needn't be a level. Weight in a distant band can pull a mark far out, and the centre too.", "The shares of the highest filled and the lowest empty state are means over any states that are degenerate with them. Those within 0.3 eV can differ, since a flatter band nearby can outweigh that state.", "The rest of the states lies in shells that aren't named, such as most elements' outer s, or in no orbital, as between the atoms. Most metals' empty p shells aren't projected on, so their neighbours' counts and shares take in part of that weight.", "The d shell of Pm is wide enough to take in part of the neighbours' states, so its weight in the filled states can be too high.", "The remaining notes are on the crystal's structure and ground state.", "Pm is calculated as trivalent, with its 4f electrons held in the core, so their moment and levels are left out. Its PAW file is pslibrary's, regenerated with an added f projector that was set by agreement with VASP.", "The gap in r²SCAN is usually too narrow, but the 4f levels that are left out, above all Pr's and Tb's, can really lie inside a wide gap, and make the real one narrower still."], "caution": "The crystal's structure or ground state is in some doubt; see the notes after the results.", "structure": {"cell": {"a": 14.33, "b": 3.651, "c": 8.932, "beta": 99.88}, "sites": [["Pm", "4i", 0.1348, 0, 0.4883], ["Pm", "4i", 0.1903, 0, 0.1378], ["Pm", "4i", 0.4662, 0, 0.1883], ["O", "2a", 0, 0, 0], ["O", "4i", 0.0266, 0, 0.6557], ["O", "4i", 0.297, 0, 0.3737], ["O", "4i", 0.3247, 0, 0.0273], ["O", "4i", 0.371, 0, 0.7148]], "relaxed_in": "r²SCAN", "starting_structure": "a calculated one from the Open Quantum Materials Database"}, "values": {"filled_shells": {"Pm 5d": {"electrons_per_atom": 1.2, "centre_eV": -1.95, "lower_mark_eV": -2.8, "upper_mark_eV": -0.8}, "O 2p": {"electrons_per_atom": 4.9, "centre_eV": -1.34, "lower_mark_eV": -2.6, "upper_mark_eV": -0.3}}, "shares_within_0.3_eV_of_the_valence_band_top_percent": {"O 2p": 93, "Pm 5d": 3, "the rest": 4}, "shares_within_0.3_eV_of_the_conduction_band_bottom_percent": {"Pm 5d": 81, "O 2p": 14, "the rest": 5}, "shares_of_the_highest_filled_state_percent": {"O 2p": 95, "Pm 5d": 1, "the rest": 4}, "shares_of_the_lowest_empty_state_percent": {"Pm 5d": 76, "O 2p": 16, "the rest": 8}}, "ground_state": {"method": "r²SCAN", "program": "our DFT code", "energy_above_hull_meV_per_atom": 11, "magnetic_order_without_4f_moments": "none"}, "notes_on_the_results": {"notes": ["The remaining notes are on the crystal's structure and ground state.", "The crystal lies 11 meV per atom above another structure of this formula, one from the Materials Project in space group Ia-3."]}, "run_times": {"this_property": ["Our DFT code, r²SCAN single point with density of states (15 atoms, 147 k-points, 1,792-point k-mesh for the density of states): 60 s on 16 vCPUs (AMD EPYC)."]}}